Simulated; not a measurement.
{"formula": "CaSnSiO5", "space_group": "C2/c", "property": "the electronic and static permittivities, Born charges and optical vibrations at Γ", "method": {"name": "the dielectric response, starting from the crystal as relaxed in PBEsol", "program": "our DFT code", "run_in": "PBEsol", "as_run": ["Our DFT code calculated the response to a field and the vibrations at Γ by perturbation theory in PBEsol, for the relaxed crystal."], "by_quantity": ["birefringence: PBEsol, of the electrons alone, at long wavelengths; in size", "refractive index: PBEsol, of the electrons alone, at long wavelengths"], "in_general": "Perturbation theory gives the electronic permittivity and, except in most magnets, the Born charges. Where it can't take the ground state's functional, another stands in. Harmonic vibrations give the ions' part. Against measurements, r²SCAN's electronic permittivity was typically 5% off (HSE06's 2%), at worst 31% high or 66% low, and the top frequency 3%. Across 120 crystals, r²SCAN's static permittivity was typically 4% off below 20, and 21% above. Our DFT code gives the electrons' response and force constants. A repeat uses VASP. Our own scripts take slopes where runs give only forces or Berry phases, impose symmetry and sum rules, find the modes, and apply Gonze and Lee's formulas."}, "notes": ["Our DFT code calculated the response to a field and the vibrations at Γ by perturbation theory in PBEsol, for the relaxed crystal."], "caution": "Some of these results are doubtful; see the notes after them.", "values": {"electronic_permittivity": 3.5, "static_permittivity": null, "refractive_index": 1.87, "birefringence": 0.051, "lowest_optical_vibration_at_Γ_in_cm⁻¹": -31, "highest_vibration_at_Γ_without_the_longitudinal_shift_in_cm⁻¹": 928, "highest_vibration_at_Γ_with_the_longitudinal_shift_in_cm⁻¹": 976}, "structure": {"cell": {"a": 6.691, "b": 8.906, "c": 7.169, "beta": 113.46}, "sites": [["Ca", "4e", 0, 0.338, 0.25], ["Sn", "4a", 0, 0, 0], ["Si", "4e", 0, 0.6815, 0.25], ["O", "4e", 0, 0.0899, 0.25], ["O", "8f", 0.1118, 0.2129, 0.6286], ["O", "8f", 0.1741, 0.4342, 0.9141]], "relaxed_in": "PBEsol", "starting_structure": "a measured one from the Crystallography Open Database"}, "notes_on_the_results": {"notes": ["Electronic permittivity ε∞, with the ions held: 3.60 along b, and from 3.41 to 3.49 in the plane of a and c, with a mean of 3.50. Well below the gap and above the vibrations, the mean gives a refractive index of 1.870, and the birefringence is 0.051.", "Born charges in e, as means over directions: Ca +2.50 (principal values +2.15, +2.50 and +2.86), Sn +4.11, Si +3.22 (principal values +2.95, +3.14 and +3.57), O1 −1.94 (principal values −2.55, −2.00 and −1.28), O2 −1.96 (principal values −2.72, −1.67 and −1.49), O3 −1.98 (principal values −2.89, −1.67 and −1.39).", "The static permittivity is too unsure to count as a result. A vibration at Γ is imaginary, at 31i cm⁻¹, so in PBEsol the crystal would distort, unless zero-point motion or heat holds it. The ions' response holds only at a minimum. Moving the atoms along the vibration at 31i cm⁻¹ would lower the space group to P-1. As calculated, the static permittivity would be 9.32 along b, and from 11.1 to 55.3 in the plane of a and c, with a mean of 25.2.", "Optical vibrations at Γ, without the longitudinal shift, run from 31i to 928 cm⁻¹, and number 45. The lowest one's kinetic energy is 80% Ca and 18% O, and the highest one's 67% O and 33% Si. With the field that a long polar wave brings, the highest frequency in any direction is 976 cm⁻¹, and that vibration's kinetic energy is 57% O and 42% Si.", "By site, the lowest vibration's kinetic energy is 80% Ca and 12% O3."], "on_the_method": {"caveats": ["The static permittivity is too unsure to count as a result. A vibration at Γ is imaginary, at 31i cm⁻¹, so in PBEsol the crystal would distort, unless zero-point motion or heat holds it."]}}, "run_times": {"this_calculation": ["Our DFT code, PBEsol DFPT Γ-point phonons, permittivity and Born charges with their ground state (16 atoms, 48 k-points, further k-points of its own for the field's response): 23 s on 16 vCPUs (Intel Xeon)."]}}